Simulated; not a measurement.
{"formula": "C12H24Br2FeN24O6", "space_group": "P-1", "property": "refractive index and optical absorption", "method": {"name": "r²SCAN+rVV10 by independent particles, moved to HSE06's gap, without excitons, local fields, phonons or spin–orbit coupling", "program": "dft"}, "notes": ["The onsets share the error of HSE06's gap. In our tests on eight compounds of Cr, Fe, Co or Ni without moments, HSE06's gap was always wider than the measured one, by 0.5 to 2.3 eV, about as much as it lay above plain r²SCAN's.", "Coordinates of k are in the reciprocal axes of the conventional cell."], "caution": "Some of these results are doubtful; see the notes after them.", "values": {"refractive_index_at_long_wavelengths": 1.9, "electronic_permittivity": 3.61, "refractive_index_at_589_nm": 1.93, "refractive_index_at_589_nm_by_polarisation": {"at 19° from a": 1.6, "at 3° from b": 1.89, "at 36° from c": 2.25}, "birefringence_at_long_wavelengths": 0.506, "birefringence_at_589_nm": 0.645, "abbe_number": null, "onset_of_direct_absorption_at_1_per_μm_eV": 1.91, "onset_above_band_gap_eV": 0.0, "onset_of_direct_absorption_at_10_per_μm_eV": 1.98, "direct_absorption_at_589_nm_per_μm": 16, "efficiency_of_an_ideal_solar_cell_0.5_μm_thick_by_direct_absorption_percent": 19.3}, "structure": {"cell": {"a": 7.188, "b": 8.122, "c": 12.306, "alpha": 77.65, "beta": 75.57, "gamma": 88.95}, "sites": [["Fe", "1a", 0, 0, 0], ["C", "2i", 0.0678, 0.9676, 0.6705], ["C", "2i", 0.1343, 0.1638, 0.7538], ["C", "2i", 0.2656, 0.2662, 0.01], ["C", "2i", 0.4689, 0.7864, 0.1089], ["C", "2i", 0.4751, 0.1516, 0.2816], ["C", "2i", 0.4868, 0.6215, 0.655], ["O", "2i", -0.0025, 0.5104, 0.1349], ["O", "2i", 0.0794, 0.4425, 0.3411], ["O", "2i", 0.1481, 0.7951, 0.9971], ["N", "2i", 0.0063, 0.0833, 0.2199], ["N", "2i", 0.0379, 0.0397, 0.8333], ["N", "2i", 0.1589, 0.1228, 0.6501], ["N", "2i", 0.2365, 0.1309, 0.9732], ["N", "2i", 0.2717, 0.2199, 0.5514], ["N", "2i", 0.2959, 0.1409, 0.4729], ["N", "2i", 0.3785, 0.6029, 0.7591], ["N", "2i", 0.4013, 0.7471, 0.7989], ["N", "2i", 0.4174, 0.2247, 0.3743], ["N", "2i", 0.4052, 0.0971, 0.8978], ["N", "2i", 0.4493, 0.54, 0.034], ["N", "2i", 0.4516, 0.322, 0.9598], ["H", "2i", 0.0307, 0.6034, 0.5951], ["H", "2i", 0.0405, 0.4864, 0.2067], ["H", "2i", 0.0645, 0.9009, 0.6039], ["H", "2i", 0.0866, 0.6849, 0.0428], ["H", "2i", 0.1405, 0.5188, 0.8378], ["H", "2i", 0.1329, 0.5332, 0.3668], ["H", "2i", 0.1904, 0.2791, 0.7652], ["H", "2i", 0.1624, 0.3278, 0.0668], ["H", "2i", 0.2356, 0.7806, 0.924], ["H", "2i", 0.3223, 0.7733, 0.1598], ["H", "2i", 0.4245, 0.0274, 0.2811], ["H", "2i", 0.5064, 0.5313, 0.6006], ["Br", "2i", 0.2617, 0.7338, 0.4312]], "relaxed_in": "r²SCAN+rVV10", "starting_structure": "a measured one from the Crystallography Open Database"}, "ground_state": {"method": "r²SCAN+rVV10", "program": "dft", "energy_above_hull_meV_per_atom": 339, "magnetic_order": "none"}, "notes_on_the_results": {"notes": ["The shift to HSE06's gap, of 1.28 eV, is probably set by d or f levels. It would then be false for the other transitions, and this spectrum far from the real one.", "Every transition is moved up by 1.28 eV, which makes the least direct gap 1.91 eV, as in HSE06. That is also its band gap.", "The transition across r²SCAN+rVV10's least direct gap, at the zone-boundary point k = (0, 0.5, 0.5), is weak: its Kane energy 2|p|²/m is 0.06 eV, as a mean over polarisations. No transition at that point up to 3.0 eV higher has a mean Kane energy of 1 eV. But absorption is strong just above that gap, so the transition across the least direct gap doesn't describe the edge.", "Some polarisation reaches 1 per μm at 1.91 eV, but from 2.74 to 3.52 eV none does, and only at 3.70 eV do they all. The first polarisation lies at 39° from c and the last at 43° from c, 80° apart. In between, the strongest absorption falls back to 0.00 per μm, at 2.89 eV.", "Up to 9 eV, the mean ε₂, smoothed by 0.1 eV, has 5 peaks, of which the lowest in energy and the most prominent are 3.3 at 2.4 eV, 0.80 at 3.7 eV, 4.5 at 5.1 eV and 3.5 at 8.1 eV.", "Light of 589 nm lies above the direct gap, so the index there is the real part of a complex one, which we haven't tested and which can change fast with the wavelength. The mean index doesn't rise from 656 nm to 486, where it is 2.42 and 0.99, so it has no Abbe number.", "Sunlight (AM1.5G) offers 16.6 mA/cm² above the band gap of 1.91 eV, of which a film 500 nm thick on a mirror, with no reflection at its front, absorbs 13.1. With only the radiative loss of a perfect absorber with that gap, a film's efficiency would be 19.3%. That is as uncertain as the absorption near the edge.", "The shift exceeds the gap that it corrects, so the strength of the absorption near the edge is uncertain. Local fields would lower the index and the absorption most for light polarised perpendicular to its chains.", "A weaker band lies below the main absorption, and the onset at 1 per μm may be either's.", "If this gap lies between the filled and the empty d levels of Fe, HSE06 may overstate it, since in pyrite it sets such levels over 1 eV farther apart than GW does (Zhang and Jiang, 2021, Front. Chem. 9, 747972). The onsets would then be too high, and the index too low.", "The remaining notes are on the crystal's structure and ground state.", "Its volume ends 6% smaller than in the measured structure from which it began. The calculation leaves out thermal and zero-point expansion.", "At its size, the gap in r²SCAN+rVV10 is typically 20 to 40% too narrow, by our tests, and can be under half the real one."], "on_the_method": {"known_error": "In our test on pyrite, in which so large a shift was set by d levels, this method put the edge of absorption over 1 eV too high."}}, "run_times": {"this_property": ["HSE06 single point with band energies (69 atoms, 18 k-points, bands at 6 k-points): 50 s on 32 vCPUs (AMD EPYC).", "r²SCAN+rVV10 single point with independent-particle optics (69 atoms, 60 k-points, 299 bands, k·p interpolation between the k-points): 2.1 min on 16 vCPUs (AMD EPYC).", "r²SCAN+rVV10 single point with independent-particle optics (69 atoms, 60 k-points, 1 k-point for the optics, 87 empty bands): 87 s on 16 vCPUs (AMD EPYC).", "Together these used 84 vCPU-minutes."]}}